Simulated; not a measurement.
{"formula": "Sc2FeRu4RhB2", "space_group": "P4/mbm", "property": "magnetic ground state among collinear orders", "method": {"name": "r²SCAN", "program": "dft", "known_error": "On metals of V to Ni other than oxides and halides in our tests, it told rightly whether a magnet has a net moment or is an antiferromagnet in 82 of 96, made strong magnets' net moments 14% too large on average, and gave moments to 13 of 22 that have no magnetic order. Its competing phases and elements may have used any of our builds. Put on one zero, their energies agreed within 0.13 meV per atom in nine of ten, but about one magnetic run in fifty ended in another state."}, "notes": ["The moments are spins alone, and a site's is that within a sphere whose radius is about 0.4 of its atom's shortest bond.", "r²SCAN puts the magnetic metals Cr, Fe and Co too low in energy beside many of their compounds, so one that has been made can seem unstable, most of all where that element is among its competing phases.", "Plain r²SCAN's moments in the antiferromagnetic metals that we tested were about right where the measured ones are large, but 1 to 2 μB too high where those are about 2 μB or less. Plain r²SCAN also gives moments, small or large, to many metals that have no magnetic order."], "caution": "Some of these results are doubtful; see the notes after them.", "values": {"magnetic_order": "antiferromagnetic", "kind_of_order_is_decided_in_this_method": true, "net_moment_μB_per_formula_unit": 0.0, "site_moments_μB": {"Fe": [3.05, -3.05], "Ru": [0.12, -0.12]}, "list_of_orders": [{"order": "the ground state's order (spins opposed in none of the Fe–Fe pairs at 3.01 Å and all at 6.56 Å)", "energy_meV_per_magnetic_atom": -45}, {"order": "spins opposed in none of the Fe–Fe pairs at 3.01 Å and half at 6.56 Å", "energy_meV_per_magnetic_atom": -43}, {"order": "spins opposed in half of the Fe–Fe pairs at 3.01 Å and all at 6.56 Å", "energy_meV_per_magnetic_atom": -39}, {"order": "parallel spins", "energy_meV_per_magnetic_atom": 0}, {"order": "spins opposed in all of the Fe–Fe pairs at 3.01 Å and half at 6.56 Å", "energy_meV_per_magnetic_atom": 59}]}, "structure": {"cell": {"a": 9.27, "c": 3.012}, "sites": [["Sc", "4g", 0.1762, 0.6762, 0], ["Fe", "2a", 0, 0, 0], ["Ru", "8j", 0.0702, 0.2142, 0.5], ["Rh", "2c", 0, 0.5, 0.5], ["B", "4g", 0.3724, 0.8724, 0]], "relaxed_in": "r²SCAN", "starting_structure": "a calculated one from the Materials Project"}, "ground_state": {"method": "r²SCAN", "program": "dft", "energy_above_hull_meV_per_atom": 23}, "notes_on_the_results": {"notes": ["By their coarse meshes of k-points, the list's energies can be several meV off.", "Spins are parallel out to 6.02 Å, and opposed in all of the Fe–Fe pairs at 6.56 Å and in all at 7.21 Å. The spins form alternating (100) layers, 4.6 Å apart.", "This is the lowest state found from nine collinear starts. The list's distances and energies, per Fe, are from rougher runs with fewer k-points, on the structure relaxed from parallel spins. With the full k-points, and relaxed only where that promised a gain, this state lies 42 meV per Fe below parallel spins. Relaxing this order promised next to no gain, so its structure is the one to which the parallel start relaxed. The list leaves out further states, from +1.5 up."]}}